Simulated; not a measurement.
{"formula": "C9H13FN6O3", "space_group": "P-1", "property": "spin–orbit splittings at the band edges", "method": {"name": "r²SCAN with spin–orbit coupling", "program": "dft", "known_error": "In our tests on 11 semiconductors with no atom heavier than tellurium, r²SCAN's split-off energies were typically 5% under the measured ones (in Carrier and Wei, arXiv:cond-mat/0403409), while its gaps are usually too narrow, and its spin splittings have had only one test against measurement (Sakano et al., arXiv:1205.3005)."}, "notes": ["The bands, and so the gap, were made self-consistent with spin–orbit coupling, with no atom moved.", "The crystal has an inversion, which with time reversal keeps every level twofold, so no band's spins are split.", "Coordinates of k are in the reciprocal axes of the conventional cell.", "The remaining notes are on the crystal's structure and ground state.", "In a crystal of molecules, the gap in r²SCAN+rVV10 was typically 35 to 45% narrower than by G₀W₀ in our tests."], "values": {"r²SCAN_gap_without_the_coupling_eV": 3.26, "r²SCAN_gap_with_the_coupling_eV": 3.26, "valence_top_at": "zone-boundary point k = (0.5, 0, 0)", "conduction_bottom_at": "zone-boundary point k = (−0.5, 0.5, 0.5)", "valence_spin_splitting_meV": 0, "valence_spin_splitting_coefficient_α_eV_Å": 0, "conduction_spin_splitting_meV": 0, "conduction_spin_splitting_coefficient_α_eV_Å": 0}, "structure": {"cell": {"a": 5.032, "b": 9.042, "c": 12.291, "alpha": 95.82, "beta": 94.97, "gamma": 94.61}, "sites": [["C", "2i", 0.0657, 0.0434, 0.2763], ["C", "2i", 0.0671, 0.4011, 0.6124], ["C", "2i", 0.1553, 0.6947, 0.368], ["C", "2i", 0.1531, 0.5437, 0.1946], ["C", "2i", 0.1593, 0.5198, 0.6891], ["C", "2i", 0.1773, 0.0142, 0.1814], ["C", "2i", 0.1727, 0.0412, 0.704], ["C", "2i", 0.1795, 0.1751, 0.8766], ["C", "2i", 0.3852, 0.6271, 0.6686], ["H", "2i", 0.1359, 0.8752, 0.0327], ["H", "2i", 0.1581, 0.3797, 0.5365], ["H", "2i", 0.2096, 0.4324, 0.0472], ["H", "2i", 0.2016, 0.7213, 0.8751], ["H", "2i", 0.2066, 0.9333, 0.5515], ["H", "2i", 0.3086, 0.7304, 0.6455], ["H", "2i", 0.3615, 0.0724, 0.162], ["H", "2i", 0.42, 0.7289, 0.25], ["H", "2i", 0.429, 0.5936, 0.088], ["H", "2i", 0.4492, 0.7731, 0.9596], ["H", "2i", 0.449, 0.0829, 0.5976], ["H", "2i", 0.4947, 0.5826, 0.6018], ["H", "2i", 0.4776, 0.3434, 0.2574], ["O", "2i", 0.2641, 0.8042, 0.4308], ["O", "2i", 0.2862, 0.2738, 0.9508], ["O", "2i", 0.2979, 0.8106, 0.9186], ["N", "2i", 0.0531, 0.9049, 0.1055], ["N", "2i", 0.0516, 0.5492, 0.7857], ["N", "2i", 0.2565, 0.6609, 0.2682], ["N", "2i", 0.2661, 0.5251, 0.1007], ["N", "2i", 0.2812, 0.017, 0.6106], ["N", "2i", 0.2883, 0.1481, 0.7814], ["F", "2i", 0.1757, 0.1488, 0.3561]], "relaxed_in": "r²SCAN+rVV10", "starting_structure": "a measured one from the Crystallography Open Database"}, "ground_state": {"method": "r²SCAN+rVV10", "program": "dft", "energy_above_hull_meV_per_atom": 142, "magnetic_order": "none"}, "notes_on_the_results": {"notes": ["Without the coupling, neither edge is a threefold level that lies clear of the other bands, so no split-off energy is given.", "The remaining notes are on the crystal's structure and ground state.", "Its volume ends 6% smaller than in the measured structure from which it began. The calculation leaves out thermal and zero-point expansion."]}, "run_times": {"this_property": ["r²SCAN single point, 2 runs (64 atoms): 20 s (20 k-points) and 49 s (84 k-points) on 16 vCPUs (Intel Xeon).", "r²SCAN single point with band energies, 2 runs (64 atoms, 20 k-points): 17 s (bands at 67 k-points) and 41 s (bands at 99 k-points) on 16 vCPUs.", "r²SCAN+SOC single point with band energies (64 atoms, 20 k-points, with a search for the band edges over many further k-points): 53 s on 16 vCPUs (Intel Xeon).", "Together these used 48 vCPU-minutes."]}}